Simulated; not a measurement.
{"formula": "SrZn(CO3)2", "space_group": "R-3", "property": "Seebeck coefficient against doping and temperature", "of": {"carriers": "electrons"}, "method": {"name": "Boltzmann equation at a constant relaxation time, on HSE06's bands with spin–orbit coupling, as our own script fitted them to its levels and r²SCAN's", "program": "The DFT code and BoltzTraP2 26.3.1", "known_error": "In our only tests with gaps over 1 eV in r²SCAN, on three oxides and TiCoSb, whose gaps reach 2.2 eV, it fell short of all 14 measured coefficients, typically by a third."}, "notes": ["BoltzTraP2 interpolated the bands from 247 k-points that symmetry leaves distinct, and misses further points near the edges by about 1 meV.", "Each mass is that of one parabolic band with as many electrons and the same conductivity or Seebeck coefficient.", "The values without an axis are for grains of all orientations side by side.", "While one sign of carrier conducts, the coefficient depends on how the relaxation time changes with energy, and not on its length. The second set of values has scattering in proportion to the density of states, which in doped crystals missed measurements by more, nearly always falling short, and sometimes had the wrong sign.", "The highest power factor is sought among the dopings of 10¹⁷ to 10²¹ per cm³ that give the coefficient the carriers' own sign, and leave the Fermi level within 0.5 eV of the gap.", "Doping only moves the Fermi level in the static crystal's bands, which is crude at 10²¹ per cm³. Phonon drag and polarons are left out, and whether the crystal can be so doped or so heated isn't calculated.", "The remaining notes are on the crystal's structure and ground state.", "The gap in r²SCAN is typically 20 to 30% too narrow, by our tests."], "structure": {"cell": {"a": 4.907, "c": 16.633}, "sites": [["Sr", "3a", 0, 0, 0], ["Zn", "3b", 0, 0, 0.5], ["C", "6c", 0, 0, 0.239], ["O", "18f", 0.0503, 0.2836, 0.241]], "relaxed_in": "r²SCAN", "starting_structure": "a calculated one, made by putting other elements into a structure from the Materials Project or the Crystallography Open Database and relaxing it with the learned potential PET-OMat"}, "values": {"net_doping_per_cm3": [1e+18, 1e+19, 1e+20, 1e+21], "seebeck_coefficient_microvolt_per_K": {"300 K": [-490, -294, -121, -32], "600 K": [-581, -384, -195, -61], "900 K": [-635, -437, -244, -87]}, "seebeck_coefficient_with_scattering_by_density_of_states_microvolt_per_K": {"300 K": [-439, -247, -87, -12], "600 K": [-530, -334, -150, -31], "900 K": [-582, -385, -194, -51]}, "seebeck_coefficient_by_axis_microvolt_per_K": {"a": {"300 K": [-490, -295, -121, -33], "600 K": [-582, -385, -196, -64], "900 K": [-637, -439, -247, -91]}, "c": {"300 K": [-488, -292, -119, -20], "600 K": [-576, -378, -189, -40], "900 K": [-623, -425, -230, -59]}}, "conductivity_over_relaxation_time_1e18_per_ohm_m_s": {"300 K": [0.031, 0.31, 3.0, 26], "600 K": [0.03, 0.3, 2.9, 26], "900 K": [0.029, 0.29, 2.8, 25]}, "conductivity_over_relaxation_time_by_axis_1e18_per_ohm_m_s": {"a": {"300 K": [0.039, 0.39, 3.8, 34], "600 K": [0.038, 0.37, 3.7, 34], "900 K": [0.036, 0.36, 3.6, 33]}, "c": {"300 K": [0.015, 0.15, 1.5, 11], "600 K": [0.015, 0.15, 1.4, 10], "900 K": [0.014, 0.14, 1.3, 9.7]}}, "fermi_level_above_the_conduction_band_bottom_eV": {"300 K": [-0.08, -0.02, 0.07, 0.34], "600 K": [-0.22, -0.1, 0.04, 0.33], "900 K": [-0.38, -0.2, 0.0, 0.32]}, "conductivity_mass_in_electron_masses": {"300 K": [0.91, 0.92, 0.93, 1.1], "600 K": [0.94, 0.94, 0.96, 1.1], "900 K": [0.98, 0.98, 0.99, 1.1]}, "seebeck_mass_in_electron_masses": {"300 K": [0.97, 0.97, 0.98, 1.1], "600 K": [0.99, 0.99, 0.99, 1.0], "900 K": [1.0, 1.0, 1.0, 1.0]}, "highest_power_factor_over_relaxation_time_1e10_W_per_m_K2_s": {"300 K": 4.4, "600 K": 12, "900 K": 22}, "doping_at_that_power_factor_per_cm3": {"300 K": 9e+19, "600 K": 2e+20, "900 K": 4e+20}, "seebeck_coefficient_at_that_power_factor_microvolt_per_K": {"300 K": -128, "600 K": -136, "900 K": -139}, "gap_of_these_bands_eV": 6.09}, "ground_state": {"method": "r²SCAN", "program": "dft", "energy_above_hull_meV_per_atom": 23, "magnetic_order": "none"}, "notes_on_the_results": {"notes": ["The bands are r²SCAN's, corrected by a fit to HSE06's own levels at 50 k-points. Near the edges the fit misses a point that is left out of it by about 1 meV, on average.", "The bands have a gap of 6.09 eV, against a gap of 4.72 eV in r²SCAN with spin–orbit coupling.", "Within 0.3 eV of their bottom, the conduction bands have minima at the zone-boundary point k = (0, 0, 1.5) (one valley). Here k is in the reciprocal axes of the conventional cell. Valleys with a barrier of under 15 meV between them count as one."]}, "run_times": {"this_property": ["r²SCAN+SOC single point with band energies, 4 runs (10 atoms, 81 k-points): from 7 s (bands at 14 k-points) to 25 s (bands at 106 k-points) on 16 vCPUs, summing to 57 s.", "r²SCAN+SOC single point with band energies (10 atoms, 81 k-points, bands at 4 k-points): 19 s on 4 vCPUs (Intel Xeon).", "Gaussian-process model of a hybrid's correction to the bands, 3 runs: 1 s each on 4 vCPUs (Intel Xeon), summing to 3 s.", "HSE06+SOC single point with band energies, 2 runs (10 atoms, 4×4×4 k-mesh, light settings): 1.7 min (bands at 20 k-points) and 1.9 min (bands at 16 k-points) on 16 vCPUs (Intel Xeon).", "BoltzTraP2, band interpolation and Boltzmann transport (10 atoms, 8 bands, 247 irreducible k-points): 5 s on 4 vCPUs (Intel Xeon).", "BoltzTraP2, band interpolation and search for valleys (10 atoms, 8 bands, 247 irreducible k-points): 2 s on 4 vCPUs (Intel Xeon).", "Together these used 75 vCPU-minutes."]}}